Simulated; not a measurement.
{"formula": "Ba2CuF7", "space_group": "C2/c", "property": "effective masses", "method": {"name": "r²SCAN without spin–orbit coupling or phonons, as the bare bands' conductivity masses, averaged over each edge's carriers at 300 K", "program": "The DFT code and BoltzTraP2 26.3.1"}, "notes": ["A carrier's mass is the harmonic mean over directions.", "The distance to the next band is the least at one k-point, among the states within 0.1 eV of the edge.", "A density-of-states mass gives the effective density of states at 300 K, and can lie under the conductivity mass where a band isn't parabolic.", "Values are capped at 50 mₑ. A heavier mass is only rough, and the interpolation's noise can make it far too light.", "Coordinates of k are in the reciprocal axes of the conventional cell.", "The remaining notes are on the crystal's structure and ground state.", "In our tests on oxides and fluorides of Cu or Ag that is beyond divalent, the gap in r²SCAN was typically 45 to 65% narrower than HSE06's, which may itself be too wide."], "caution": "Some of these results are doubtful; see the notes after them.", "structure": {"cell": {"a": 12.308, "b": 8.178, "c": 8.421, "beta": 131.87}, "sites": [["Ba", "8f", 0.1698, 0.0886, 0.0845], ["Cu", "4e", 0, 0.3724, 0.25], ["F", "4e", 0, 0.1081, 0.25], ["F", "8f", 0.0814, 0.3783, 0.14], ["F", "8f", 0.1308, 0.1762, 0.7474], ["F", "8f", 0.1779, 0.3977, 0.4998]], "relaxed_in": "r²SCAN", "starting_structure": "a calculated one from the Alexandria database"}, "values": {"electron_mass_mₑ": "over 50", "electron_masses_by_direction_mₑ": {"at 13° from the normal to the bc plane": "over 50", "at 13° from c": "over 50", "along b": "over 50"}, "electron_density_of_states_mass_mₑ": 32, "effective_density_of_conduction_states_at_300_K_per_cm3": 4.6e+21, "conduction_bottom_at": "zone-boundary point k = (1, 0, 0)", "distance_to_the_next_conduction_band_eV": 0.0, "hole_mass_mₑ": 23, "hole_masses_by_direction_mₑ": {"at 13° from the normal to the bc plane": 15, "along b": 23, "at 13° from c": 43}, "hole_density_of_states_mass_mₑ": 18, "effective_density_of_valence_states_at_300_K_per_cm3": 1.9e+21, "valence_top_at": "Γ", "distance_to_the_next_valence_band_eV": 0.0}, "ground_state": {"method": "r²SCAN", "program": "dft", "energy_above_hull_meV_per_atom": 121, "magnetic_order": "none"}, "notes_on_the_results": {"notes": ["Electrons, whose edge lies at the zone-boundary point k = (1, 0, 0): 65 mₑ at 13° from the normal to the bc plane, 200 at 13° from c and 410 along b, with a harmonic mean of 130. Their density-of-states mass, with all bands and valleys, is 32.3 mₑ. At the edge's own wavevector, the next band lies 0.03 eV higher. Among the states within 0.1 eV of the edge, that vertical distance falls to zero.", "The gap of these bands, 1.05 eV, is well under HSE06's with spin–orbit coupling, 2.93, but HSE06 can overstate the gaps of such compounds, so either may be the nearer.", "A check of the slopes at some points suggests that the interpolation makes the electrons about 8% too heavy."], "on_the_method": {"known_error": "We have no test on bands as narrow as its electrons' and holes', whose masses depend strongly on the functional, and whose real carriers often hop as small polarons."}}, "run_times": {"this_property": ["r²SCAN single point with band energies, 4 runs (20 atoms, 3×3×3 k-mesh): from 9 s (bands at 55 k-points) to 24 s (bands at 320 k-points) on 16 vCPUs (AMD EPYC), summing to 76 s.", "r²SCAN single point with band energies (20 atoms, 3×3×3 k-mesh, bands at 2 k-points): 10 s on 4 vCPUs (AMD EPYC).", "BoltzTraP2, band interpolation and Boltzmann transport (20 atoms, 5 bands, 169 irreducible k-points): 5 s on 4 vCPUs (AMD EPYC).", "Together these used 21 vCPU-minutes."]}}